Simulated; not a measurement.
{"formula": "AgSn", "space_group": "P6_3/mmc", "property": "relaxed structure and formation energy", "method": {"name": "r²SCAN", "program": "dft", "known_error": "On alloys and other crystals with few anions or none in our tests, it missed measured formation enthalpies by 0.05 eV per atom and volumes by 1.5% on average. Its competing phases and elements may have used any of our builds. Put on one zero, their energies agreed within 0.13 meV per atom in nine of ten, but about one magnetic run in fifty ended in another state."}, "notes": ["A learned potential took the relaxation's first steps, and DFT finished it. No distortion of lower symmetry was looked for, except any that an order of spins or orbitals brings, so the crystal may be unstable against one.", "The values with spin–orbit coupling rest on a further run, with no atom moved. All the others leave it out.", "The hull is built from a list of measured and predicted phases of these elements, in the same method. Most of those were relaxed by a learned potential and then loosely by DFT, which in a few left the potential's cell as it was.", "In our tests the cohesive energies of 22 transition metals missed by 0.4 eV per atom on average, and a compound carries its elements' errors in proportion.", "The states at the Fermi level are averaged over about 0.1 eV.", "The formation energy is relative to fcc Ag and grey Sn.", "r²SCAN puts grey tin, the reference for Sn, about 0.1 eV per atom too far below white tin, the metal (against the real difference in Mehl et al., arXiv:2010.07168). So a metal's formation energy can be about 0.1 eV too high for each Sn atom, as our fit to measured intermetallics also finds, with a wide scatter. That changes its energy above the hull only where elemental Sn is a competing phase."], "structure": {"cell": {"a": 4.376, "c": 5.577}, "sites": [["Ag", "2a", 0, 0, 0], ["Sn", "2c", "1/3", "2/3", 0.25]], "relaxed_in": "r²SCAN", "before_relaxation": {"source": "a calculated one from the Alexandria database", "space_group": "P6_3/mmc", "cell": {"a": 4.41, "c": 5.669}, "sites": [["Ag", "2a", 0, 0, 0], ["Sn", "2c", "1/3", "2/3", 0.25]]}}, "values": {"formation_energy_eV_per_atom": 0.099, "energy_above_hull_meV_per_atom": 99, "cohesive_energy_eV_per_atom": 2.97, "band_gap_eV": 0.0, "states_at_fermi_level_per_eV_per_atom": 0.36, "unenhanced_sommerfeld_coefficient_mJ_per_K2_per_mol_of_atoms": 0.84, "density_g_per_cm3": 8.14, "volume_Å3_per_atom": 23.12, "magnetic_order": "none", "formation_energy_with_spin_orbit_eV_per_atom": 0.101, "band_gap_with_spin_orbit_eV": 0.0, "states_at_fermi_level_with_spin_orbit_per_eV_per_atom": 0.36, "dimensions_of_bonding": 3, "is_polar": false, "nearest_neighbours_Å": {"Ag–Ag": 2.79, "Ag–Sn": 2.89}, "neighbours": {"Ag": "2 Ag at 2.79 Å and 6 Sn at 2.89 Å", "Sn": "6 Ag at 2.89 Å"}, "shortest_distances_of_other_pairs_Å": {"Sn–Sn": 3.76}, "lowest_mixture_of_other_formulas": [{"formula": "Ag", "share_of_atoms": 0.5}, {"formula": "Sn", "share_of_atoms": 0.5}], "energy_above_that_mixture_meV_per_atom": 99}, "notes_on_the_results": {"notes": ["Another structure of this formula, one from Alexandria in space group Cmcm, lies 34 meV per atom above the crystal.", "The relaxed crystal is itself among the listed phases, one built by analogy with a form of AuSn.", "No lower state came from starting with parallel spins."]}, "run_times": {"relaxation_and_ground_state": ["The learned potential PET-MAD, first guess at the structure, which DFT may not use (4 atoms): 11 s on 4 vCPUs (Intel Xeon).", "r²SCAN single point, 4 runs (4 atoms): from 5 s to 9 s (both of those: 448 k-points, spin-polarised, light settings) on 4 vCPUs, summing to 29 s.", "r²SCAN relaxation (4 atoms, 567 k-points, 4 steps): 11 s on 4 vCPUs (Intel Xeon).", "r²SCAN relaxation (4 atoms, 2,700 k-points, 5 steps): 9 s on 16 vCPUs (Intel Xeon).", "r²SCAN single point with band energies (4 atoms, 567 k-points, bands at 201 k-points): 6 s on 4 vCPUs (AMD EPYC).", "r²SCAN single point with density of states (4 atoms, 1,859 k-points): 10 s on 4 vCPUs (AMD EPYC).", "r²SCAN+SOC single point with density of states (4 atoms, 1,859 k-points): 17 s on 16 vCPUs (Intel Xeon).", "Together these used 11 vCPU-minutes."]}}